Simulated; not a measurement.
{"formula": "Ca2AgF6", "space_group": "P4_2/mnm", "property": "refractive index and optical absorption", "method": {"name": "r²SCAN by independent particles, moved to HSE06's gap, without excitons, local fields, phonons or spin–orbit coupling", "program": "dft", "known_error": "We have no test on magnets, and in our tests on 54 other crystals with direct gaps over 1.2 eV, it missed the refractive index measured below the gap by 3% on average."}, "notes": ["The onsets share the error of HSE06's gap. We have no test on such magnets, and in our tests on 44 magnetic insulators of 3d metals HSE06 missed the measured gap by 0.7 eV on average.", "The remaining notes are on the crystal's structure and ground state.", "r²SCAN can choose the wrong magnetic order, or give one to a crystal that really has none."], "caution": "Some of these results are doubtful; see the notes after them.", "values": {"refractive_index_at_long_wavelengths": 1.52, "electronic_permittivity": 2.32, "refractive_index_at_589_nm": 1.55, "refractive_index_at_589_nm_by_polarisation": {"across c": 1.56, "along c": 1.54}, "birefringence_at_long_wavelengths": 0.017, "birefringence_at_589_nm": 0.027, "abbe_number": null, "onset_of_direct_absorption_at_1_per_μm_eV": 2.69, "onset_above_band_gap_eV": 0.0, "onset_of_direct_absorption_at_10_per_μm_eV": 3.28, "direct_absorption_at_589_nm_per_μm": 0, "efficiency_of_an_ideal_solar_cell_0.5_μm_thick_by_direct_absorption_percent": 2.5}, "structure": {"cell": {"a": 5.044, "c": 10.899}, "sites": [["Ag", "2a", 0, 0, 0], ["Ca", "4e", 0, 0, 0.3328], ["F", "4f", 0.2944, 0.2944, 0], ["F", "8j", 0.3087, 0.3087, 0.3303]], "relaxed_in": "r²SCAN", "starting_structure": "a calculated one from the Alexandria database"}, "ground_state": {"method": "r²SCAN", "program": "dft", "energy_above_hull_meV_per_atom": 102, "magnetic_order": "antiferromagnetic"}, "notes_on_the_results": {"notes": ["Every transition is moved up by 1.81 eV, which makes the least direct gap 2.69 eV, as in HSE06. That is also its band gap, to within 0.02 eV.", "The transition across r²SCAN's least direct gap is forbidden or nearly so: its Kane energy 2|p|²/m is under 0.01 eV. No transition at that point up to 3.0 eV higher has a mean Kane energy of 1 eV.", "Up to 10 eV, the mean ε₂, smoothed by 0.1 eV, has peaks of 0.74 at 3.3 eV, 0.92 at 5.2 eV and 2.8 at 6.1 eV.", "The mean index rises by 0.0381 from 656 to 486 nm, for an Abbe number of 14.5, which doesn't count, since the crystal absorbs at or near those wavelengths.", "Sunlight (AM1.5G) offers 4.2 mA/cm² above the band gap of 2.68 eV, of which a film 500 nm thick on a mirror, with no reflection at its front, absorbs 1.2. With only the radiative loss of a perfect absorber with that gap, a film's efficiency would be 2.5%. That is as uncertain as the absorption near the edge.", "The shift exceeds the gap that it corrects, so the strength of the absorption near the edge is uncertain. Where that absorption is strong, the index is uncertain too, even at long wavelengths. In a magnet one shift for all transitions is crude, and those within an ion's own shell, which colour many such crystals, are missing.", "The order of its spins splits polarisations that the given structure makes alike, so the spread of the onsets is unsure, and the birefringence may owe something to that order.", "The remaining notes are on the crystal's structure and ground state.", "Without a U, the gap in r²SCAN of a compound with moments on an open d shell can be several times too narrow."]}, "run_times": {"this_property": ["HSE06 single point with band energies (36 atoms, 12 k-points, bands at 6 k-points, spin-polarised): 1.8 min on 16 vCPUs (AMD EPYC).", "r²SCAN single point with independent-particle optics (36 atoms, 72 k-points, 317 bands, k·p interpolation between the k-points, spin-polarised): 3.4 min on 16 vCPUs (AMD EPYC).", "r²SCAN single point with independent-particle optics (36 atoms, 72 k-points, 1 k-point for the optics, 87 empty bands, spin-polarised): 2.2 min on 16 vCPUs (AMD EPYC).", "Together these used 2.0 vCPU-hours."]}}